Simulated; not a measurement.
{"formula": "Fe3Ga", "space_group": "Fm-3m", "property": "the elastic constants, and the bulk, shear and Young's moduli, in HSE06", "method": {"name": "small strains in HSE06, starting from the crystal as relaxed in HSE06", "program": "dft", "run_in": "HSE06", "in_general": "The crystal is relaxed in HSE06, with D3 dispersion if its ground state is in HSE06+D3 or has layers, chains or molecules, and strained slightly along each independent direction, in its magnetic order. Each cell's atoms are relaxed on a coarse k-mesh, and r²SCAN's change of stress on a fine one corrects for that, except in magnetic, correlated or nearly gapless insulators. The moduli are Hill's means at 0 K. The DFT code relaxes the crystal and each strained cell's atoms, and gives the stresses. Our own scripts combine them and fit the constants.", "caveats": ["Those differ slightly, which adds to the error of any difference between the runs, and can by itself fail a check.", "Fe–Ga crystals of this composition are usually body-centred cubic, and only partly ordered. This is their fully ordered form, in Fm-3m, with the same cubic axes."]}, "caution": "Some of these results are doubtful; see the notes after them.", "values": {"bulk_modulus_in_HSE06_in_GPa": null, "shear_modulus_in_HSE06_in_GPa": null, "Young's_modulus_in_HSE06_in_GPa": null}, "structure": {"cell": {"a": 5.912}, "sites": [["Fe", "4a", 0, 0, 0], ["Fe", "8c", 0.25, 0.25, 0.25], ["Ga", "4b", 0.5, 0.5, 0.5]], "relaxed_in": "HSE06", "starting_structure": "a calculated one from the Materials Project"}, "notes_on_the_results": {"notes": ["There are no reliable elastic constants in HSE06. A strained cell lies 2.7 meV per atom lower than it would if its stress were linear in the strain, so the stresses give no reliable elastic constants. That can happen where a strain lets an open shell's orbitals or spins settle into another state, or where the crystal is near an instability.", "A linear fit to the stresses all the same gives, in GPa, C₁₁ = −7.3, C₁₂ = 189, C₄₄ = −7.2 (atoms relaxed under strains of about 2%). By those the crystal would be mechanically unstable. These numbers may be far off, and don't count as results."]}, "run_times": {"this_calculation": ["r²SCAN relaxation in a fixed cell for the elastic constants, 3 runs (4 atoms, 18×18×18 k-mesh, spin-polarised): from 13 s (1 step) to 3.2 min (3 steps) on 16 vCPUs, summing to 6.2 min.", "HSE06 relaxation in a fixed cell for the elastic constants, 3 runs (4 atoms, 432 k-points, spin-polarised): from 37 s (1 step) to 4.9 min (4 steps) on 16 vCPUs, summing to 8.6 min.", "r²SCAN single point for the elastic constants, 5 runs (4 atoms, spin-polarised): from 8 s (432 k-points) to 13 s (9×9×9 k-mesh) on 4 vCPUs (Intel Xeon), summing to 54 s.", "r²SCAN single point for the elastic constants (4 atoms, 18×18×18 k-mesh, spin-polarised): 58 s on 4 vCPUs (Intel Xeon).", "r²SCAN single point for the elastic constants, 2 runs (4 atoms, 18×18×18 k-mesh, spin-polarised): 32 to 68 s each on 16 vCPUs.", "HSE06 single point for the elastic constants, 2 runs (4 atoms, 9×9×9 k-mesh, spin-polarised): 2.0 to 5.2 min each on 16 vCPUs (AMD EPYC).", "Together these used 6.4 vCPU-hours."]}}